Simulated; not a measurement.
{"material": "amorphous SiO₂/largely crystalline HfO₂ with an oxide layer of 75% La and 25% Ac", "family": "dipole layers between amorphous silica and largely crystalline hafnia", "design": {"dopant": "Ac", "codopant": "La", "share": 75}, "added_cations_1e14_per_cm2": {"Ac": 1.81, "La": 5.44}, "method": "Learned potentials made this structure. NEP89 quenched the two films, and PET-MAD relaxed them, and then, with every mass set to 25 u, melted the middle of the stack at 5000 K, held it at 3200 K for 4.5 ps, cooled it to 1400 K in 9 ps and then to 100 K, and relaxed it. r²SCAN at 500 eV (PAW, Γ point, dipole correction) then relaxed it for up to 12 steps, towards 0.12 eV/Å. Atoms tagged 0 stayed where the potentials put them, and those tagged 2 moved as one body. The undoped stacks' and crystalline oxides' values were calculated beforehand in the DFT code, with the same PAW files. A threshold shift is the vacuum step of a blank, which is the same stack with a layer of HfO₂, less this stack's.", "check_against_measurements": "This method missed its check: for six elements, differences between mean shifts were 0.32 V off, where 0.25 was allowed and predicting no change gives 0.44. That supports a large change's direction, and not its size. The other quantities are unchecked. No measured shift was compared for Ac.", "limits": "There is no silicon channel, gate metal or fixed charge, and the layer was put at the interface by hand. The potentials have no explicit long-range electrostatics. PET-MAD's energies favour large dipoles more than r²SCAN's do, so it probably exaggerates differences between layers. The slab's free faces can set its gap. The melt's height is fixed by an assumed volume for each oxide, which the added thickness mostly repeats.", "note": "This is one small glass. Its step scatters from glass to glass by 0.6 to 1.2 V, depending on the layer, so only the mean of many is a prediction. A state's shares are as the DFT code divides it among the atoms, and another division would give other shares.", "zero_of_the_shifts": "The blank only adds HfO₂ to HfO₂, which should shift nothing, yet its vacuum step lies 0.26 ± 0.05 V from that of the stack with no layer, for an unknown cause. So the zero of these shifts is unsure by about that much, and those from the blank were mostly more negative than the measured ones.", "threshold_shift_of_all_cells_V": {"mean": -0.598, "standard_error": 0.068, "cells": 128, "mean_from_the_stack_with_no_layer": -0.333}, "r2SCAN": {"vacuum_step_hafnia_less_silica_eV": -0.313, "slab_gap_eV": 3.568, "highest_filled_state_shares": {"O": 0.94, "Si": 0.0, "Hf": 0.05, "Ac": 0.0, "La": 0.01}, "lowest_empty_state_shares": {"O": 0.6, "Si": 0.38, "Hf": 0.0, "Ac": 0.0, "La": 0.02}, "threshold_shift_V": -0.663, "largest_force_left_eV_per_angstrom": 1.26, "dopants": {"Ac": {"effective_coordination_number": 6.34, "oxygen_bond_angstrom": 2.601, "share_of_its_oxygens_on_Si": 0.47, "share_of_its_oxygens_on_Hf": 0.67}, "La": {"effective_coordination_number": 5.48, "oxygen_bond_angstrom": 2.447, "share_of_its_oxygens_on_Si": 0.53, "share_of_its_oxygens_on_Hf": 0.59}}, "Si_O_Si_bridges": 39, "oxygens_on_one_Si": 17, "O_O_bonds": 0}, "structure_from_the_learned_potentials": {"cell_angstrom": [10.5, 10.5, 30.0], "elements": "O O O O O O Si O Si Si Si O O O O O Si Si Si O O O O O O Si Si Si O O O Si O O O O Si O O O O Si O O O O Si Si O O Si Si O O Si O O O O O Si Si Si Si O O O Si O O O Si O O Hf O O Hf O Hf O O O Hf O Hf O O O O Hf O Hf Hf Hf Hf O O O O O O Hf O O O Hf O Hf O O O O Hf O O Hf Hf O O O Hf O O Hf O Hf O O O Hf Hf O O O Hf Hf O O O O Hf O O Ac O Ac O O O O La O O O O La O La O La La O La", "tags": "10111001101101000101001001100010000101111001000010001111001111100101010121112212222122111221211121121122211112112222121221122112211122122111222111111111111111111111", "positions_angstrom": [[7.773, 0.255, 10.241], [5.072, 6.774, 6.631], [7.269, 5.579, 10.059], [7.959, 2.78, 9.956], [0.695, 8.283, 12.151], [7.881, 7.636, 6.294], [1.552, 8.604, 6.637], [6.788, 8.071, 11.137], [3.997, 5.444, 9.924], [4.148, 9.952, 6.469], [7.624, 9.833, 14.76], [4.921, 6.696, 10.194], [2.979, 3.093, 6.539], [3.827, 1.803, 12.882], [3.766, 5.393, 8.361], [9.77, 1.144, 8.726], [4.413, 2.364, 6.77], [6.044, 8.726, 12.46], [8.202, 1.289, 9.13], [3.609, 4.369, 10.927], [1.189, 4.68, 8.12], [5.832, 3.13, 6.462], [2.45, 10.067, 12.37], [2.469, 7.542, 7.501], [9.342, 5.638, 5.573], [0.801, 6.676, 11.881], [3.817, 0.473, 12.039], [9.357, 4.074, 6.02], [6.7, 7.83, 8.486], [0.802, 9.751, 7.5], [1.048, 6.434, 10.224], [0.252, 5.694, 8.981], [4.373, 0.968, 5.922], [9.897, 6.681, 7.981], [2.63, 5.498, 6.038], [8.401, 4.043, 12.05], [3.447, 0.871, 8.923], [3.168, 5.006, 15.98], [0.744, 9.947, 10.149], [10.141, 4.249, 14.188], [9.833, 6.136, 12.344], [7.42, 2.819, 6.742], [1.883, 1.278, 8.74], [7.87, 5.612, 14.194], [0.444, 3.66, 5.932], [4.423, 2.023, 8.358], [1.805, 4.212, 6.664], [0.62, 0.262, 8.74], [8.736, 8.99, 15.528], [3.784, 10.035, 8.062], [9.432, 7.019, 6.441], [6.34, 7.835, 6.908], [7.387, 9.384, 13.188], [9.732, 4.732, 9.797], [6.512, 7.054, 9.934], [0.161, 3.041, 19.377], [8.34, 2.939, 5.334], [7.462, 1.465, 7.675], [5.129, 7.736, 13.28], [3.746, 0.7, 10.454], [9.47, 4.099, 19.322], [9.08, 5.016, 13.271], [6.643, 4.932, 15.121], [3.541, 6.37, 7.086], [8.438, 3.956, 7.418], [10.412, 0.344, 12.535], [2.795, 9.296, 5.764], [8.312, 4.332, 10.405], [5.598, 9.187, 6.344], [8.127, 0.886, 14.578], [0.24, 7.899, 5.897], [0.922, 9.834, 11.758], [7.817, 3.11, 22.648], [4.091, 4.096, 18.262], [4.338, 5.987, 17.426], [1.24, 7.227, 15.931], [7.817, 10.111, 22.649], [3.978, 1.356, 23.145], [2.011, 6.115, 12.782], [1.313, 6.606, 24.24], [7.861, 1.358, 24.605], [10.345, 6.608, 22.846], [10.344, 3.107, 22.848], [7.24, 2.829, 20.704], [2.608, 4.856, 24.616], [1.314, 3.106, 24.241], [0.965, 0.803, 20.208], [2.127, 2.794, 15.171], [6.579, 8.768, 20.686], [7.86, 4.858, 24.603], [6.568, 3.105, 24.235], [6.439, 1.022, 20.273], [9.231, 4.857, 23.133], [5.124, 9.97, 19.997], [6.477, 6.535, 20.674], [1.398, 8.245, 17.629], [0.167, 1.356, 24.661], [4.844, 1.489, 16.737], [2.941, 9.96, 15.421], [5.421, 1.355, 24.666], [9.842, 5.224, 18.225], [4.209, 7.884, 16.511], [1.314, 10.105, 24.241], [0.166, 4.857, 24.662], [2.567, 6.609, 22.659], [7.96, 6.741, 19.455], [2.899, 6.639, 20.35], [9.198, 4.796, 20.8], [4.467, 9.936, 16.787], [10.343, 10.106, 22.85], [5.19, 10.101, 12.188], [3.773, 0.944, 20.873], [5.092, 10.106, 22.853], [6.567, 6.605, 24.234], [2.608, 1.359, 24.618], [5.42, 8.355, 24.666], [8.192, 10.12, 20.513], [9.231, 1.356, 23.133], [2.073, 2.174, 17.911], [2.566, 3.11, 22.658], [7.818, 6.61, 22.648], [10.056, 6.82, 19.939], [6.376, 4.585, 20.823], [2.608, 8.358, 24.615], [3.98, 8.356, 23.144], [9.315, 8.465, 21.015], [0.09, 1.178, 18.394], [5.42, 4.856, 24.666], [7.86, 8.357, 24.603], [8.85, 1.446, 21.096], [2.25, 9.97, 20.572], [3.452, 2.909, 16.786], [0.166, 8.355, 24.663], [5.092, 3.106, 22.853], [10.064, 7.774, 18.15], [6.568, 10.105, 24.235], [9.231, 8.356, 23.133], [3.851, 8.475, 21.038], [8.83, 0.103, 18.664], [5.998, 9.695, 18.213], [5.092, 6.605, 22.852], [3.978, 4.856, 23.145], [2.566, 10.112, 22.659], [3.709, 4.96, 21.068], [0.831, 0.792, 15.086], [5.026, 6.687, 19.288], [7.645, 7.915, 17.342], [0.88, 10.166, 17.288], [1.175, 5.616, 20.329], [8.116, 3.214, 18.937], [6.242, 9.795, 15.613], [3.392, 4.009, 13.385], [2.586, 6.634, 18.3], [3.383, 9.786, 18.708], [1.353, 8.22, 19.983], [5.369, 4.592, 14.19], [2.398, 3.221, 20.179], [6.239, 5.968, 16.361], [7.464, 1.752, 16.89], [7.229, 3.592, 15.797], [0.686, 4.886, 16.174], [3.095, 7.812, 14.397], [9.899, 2.01, 16.691], [8.206, 1.213, 12.265]]}, "structure_after_r2SCAN": {"cell_angstrom": [10.5, 10.5, 30.0], "elements": "O O O O O O Si O Si Si Si O O O O O Si Si Si O O O O O O Si Si Si O O O Si O O O O Si O O O O Si O O O O Si Si O O Si Si O O Si O O O O O Si Si Si Si O O O Si O O O Si O O Hf O O Hf O Hf O O O Hf O Hf O O O O Hf O Hf Hf Hf Hf O O O O O O Hf O O O Hf O Hf O O O O Hf O O Hf Hf O O O Hf O O Hf O Hf O O O Hf Hf O O O Hf Hf O O O O Hf O O Ac O Ac O O O O La O O O O La O La O La La O La", "tags": "10111001101101000101001001100010000101111001000010001111001111100101010121112212222122111221211121121122211112112222121221122112211122122111222111111111111111111111", "positions_angstrom": [[7.736, 0.349, 10.307], [5.072, 6.774, 6.631], [7.317, 5.512, 9.89], [7.947, 2.802, 9.854], [1.031, 8.274, 12.14], [7.881, 7.636, 6.294], [1.552, 8.604, 6.637], [6.91, 7.916, 11.087], [4.065, 5.298, 9.9], [4.148, 9.952, 6.469], [7.778, 9.434, 14.428], [4.991, 6.532, 10.236], [2.979, 3.093, 6.539], [4.683, 1.32, 12.81], [3.766, 5.393, 8.361], [9.77, 1.144, 8.726], [4.413, 2.364, 6.77], [6.05, 8.476, 12.364], [8.202, 1.289, 9.13], [3.732, 4.055, 10.711], [1.189, 4.68, 8.12], [5.832, 3.13, 6.462], [2.271, 10.523, 12.335], [2.469, 7.542, 7.501], [9.342, 5.638, 5.573], [0.937, 6.661, 11.805], [3.901, 0.189, 11.96], [9.357, 4.074, 6.02], [6.7, 7.83, 8.486], [0.802, 9.751, 7.5], [1.045, 6.51, 10.141], [0.252, 5.694, 8.981], [4.373, 0.968, 5.922], [9.897, 6.681, 7.981], [2.63, 5.498, 6.038], [8.488, 4.042, 11.931], [3.447, 0.871, 8.923], [3.342, 4.371, 15.564], [0.79, 9.854, 10.066], [10.326, 4.064, 13.949], [9.973, 6.154, 12.332], [7.42, 2.819, 6.742], [1.883, 1.278, 8.74], [7.974, 5.315, 14.098], [0.444, 3.66, 5.932], [4.423, 2.023, 8.358], [1.805, 4.212, 6.664], [0.62, 0.262, 8.74], [8.74, 8.247, 14.772], [3.784, 10.035, 8.062], [9.432, 7.019, 6.441], [6.34, 7.835, 6.908], [7.088, 9.64, 12.93], [9.796, 4.692, 9.783], [6.551, 6.96, 9.877], [0.109, 2.492, 19.073], [8.34, 2.939, 5.334], [7.462, 1.465, 7.675], [5.732, 7.421, 13.5], [3.857, 0.661, 10.424], [9.409, 3.526, 18.937], [9.254, 4.932, 13.148], [6.654, 4.341, 14.506], [3.541, 6.37, 7.086], [8.438, 3.956, 7.418], [10.217, 0.212, 12.35], [2.795, 9.296, 5.764], [8.35, 4.301, 10.31], [5.598, 9.187, 6.344], [8.514, 0.385, 14.483], [0.24, 7.899, 5.897], [0.894, 9.842, 11.678], [7.797, 2.462, 22.201], [4.043, 3.445, 17.913], [4.457, 5.302, 17.101], [1.519, 6.734, 15.497], [7.797, 9.463, 22.201], [3.959, 0.708, 22.698], [2.176, 5.887, 12.476], [1.293, 5.957, 23.793], [7.841, 0.71, 24.158], [10.325, 5.959, 22.399], [10.324, 2.459, 22.401], [7.161, 2.154, 20.304], [2.588, 4.208, 24.169], [1.294, 2.457, 23.794], [0.975, 0.249, 19.816], [2.279, 2.161, 14.708], [6.501, 8.047, 20.48], [7.84, 4.209, 24.156], [6.548, 2.456, 23.788], [6.36, 0.35, 19.982], [9.211, 4.208, 22.686], [5.096, 9.259, 19.735], [6.597, 5.905, 20.238], [1.518, 7.808, 17.179], [0.147, 0.707, 24.214], [4.891, 0.874, 16.49], [2.987, 9.133, 15.388], [5.401, 0.706, 24.219], [9.75, 4.607, 17.791], [4.792, 7.218, 16.218], [1.294, 9.456, 23.794], [0.147, 4.208, 24.215], [2.547, 5.961, 22.212], [7.944, 6.251, 18.885], [2.916, 5.992, 19.88], [9.139, 4.296, 20.368], [4.636, 9.298, 16.583], [10.323, 9.457, 22.402], [4.568, 9.158, 11.955], [3.721, 0.302, 20.453], [5.072, 9.457, 22.406], [6.548, 5.956, 23.787], [2.588, 0.711, 24.17], [5.4, 7.706, 24.219], [8.094, 9.44, 20.025], [9.211, 0.708, 22.686], [1.998, 1.602, 17.468], [2.546, 2.462, 22.21], [7.798, 5.961, 22.201], [10.072, 6.285, 19.348], [6.373, 3.939, 20.413], [2.588, 7.71, 24.168], [3.96, 7.707, 22.696], [9.306, 7.854, 20.537], [-0.069, 0.639, 18.107], [5.401, 4.207, 24.219], [7.84, 7.709, 24.155], [8.818, 0.76, 20.627], [2.191, 9.36, 20.157], [3.461, 2.251, 16.424], [0.146, 7.706, 24.216], [5.072, 2.457, 22.406], [10.176, 7.1, 17.514], [6.548, 9.456, 23.788], [9.211, 7.707, 22.685], [3.761, 7.826, 20.616], [8.721, -0.451, 18.209], [6.059, 8.936, 18.039], [5.072, 5.956, 22.404], [3.959, 4.207, 22.697], [2.546, 9.463, 22.212], [3.649, 4.303, 20.638], [0.752, 0.278, 14.843], [5.015, 5.989, 18.975], [7.587, 7.16, 16.616], [0.738, 9.653, 16.998], [1.162, 5.038, 19.75], [8.064, 2.614, 18.554], [6.595, 9.506, 15.548], [3.465, 3.427, 13.1], [2.669, 6.065, 17.788], [3.371, 9.13, 18.286], [1.336, 7.635, 19.441], [5.386, 4.445, 13.524], [2.377, 2.554, 19.767], [6.288, 4.911, 16.014], [7.461, 1.346, 16.41], [7.189, 2.803, 14.565], [0.862, 4.547, 15.965], [3.479, 7.179, 14.15], [9.87, 1.611, 16.44], [8.047, 1.377, 12.415]]}, "run_times": ["melt and quench of 2 cells with the learned potential PET-MAD, 64 runs (164 atoms): 1,995 to 6,386 s each on 4 vCPUs (AMD EPYC, Intel Xeon).", "r²SCAN relaxation, 128 runs (164 atoms): 280 to 3,078 s each on 16 vCPUs (AMD EPYC, Intel Xeon).", "HSE06 single point, 4 runs (164 atoms): 790 to 1,304 s each on 16 vCPUs (AMD EPYC, Intel Xeon)."]}